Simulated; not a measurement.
{"formula": "NiSi2", "space_group": "Fm-3m", "property": "dilute substitutional solute", "of": {"solute": "Mo"}, "method": {"name": "r²SCAN supercell, relaxed in a fixed cell and corrected for its strain", "program": "dft", "known_error": "In pure non-magnetic metals, plain r²SCAN missed 22 measured heats of solution by 0.13 eV on average and up to 0.5, 32 changes of volume by 0.6 Å³ and up to 3.8, with transition metals' the worst, and 18 bindings with a vacancy by 0.07 eV and up to 0.2, and all three heats at saturation were 0.3 to 0.7 eV too high; no compound was checked."}, "notes": ["One atom of Mo took the place of one of Ni or Si in a supercell of 48 atoms that repeats every 9.3 Å, and the atoms were relaxed in the fixed cell. Each of two unlike sites was calculated.", "No site between the atoms was calculated. Each relaxation kept its starting symmetry, so a lower form with less would have been missed. Zero-point motion and the entropy of vibrations are left out."], "caution": "Some of these results are doubtful; see the notes after them.", "structure": {"cell": {"a": 5.384}, "sites": [["Ni", "4a", 0, 0, 0], ["Si", "8c", 0.25, 0.25, 0.25]], "relaxed_in": "r²SCAN", "starting_structure": "a measured one from the Crystallography Open Database"}, "values": {"replaces": "Ni", "heat_of_solution_from_its_element_eV": 0.44, "chemical_potential_of_the_replaced_atom_for_that_heat_from_its_element_eV": -1.05, "heat_of_solution_at_saturation_eV": 1.85, "change_of_volume_Å3_per_solute_atom": 8.3, "strongest_binding_with_a_neighbouring_vacancy_that_is_not_rare_at_that_chemical_potential_eV": -0.12, "that_vacancy_is_of": "Si"}, "ground_state": {"method": "r²SCAN", "program": "dft", "energy_above_hull_meV_per_atom": 0, "magnetic_order": "none"}, "notes_on_the_results": {"notes": ["Its heat of solution on Ni is 0.44 eV, counted from bcc Mo (space group Im-3m). That is for the growth of the host that favours the solute most, with a chemical potential, counted from the element at 0 K, of −1.05 eV for Ni, in equilibrium with elemental Si. It would be 0.91 eV on Si, in the growth that favours each. So those differences aren't site preferences. In a growth in which the host is poorest in Ni, the Mo prefers the site of Ni to that of Si by 0.57 eV. In a growth in which the host is poorest in Si, the Mo prefers the site of Ni to that of Si by 0.26 eV. At saturation the heat on Ni is 1.85 eV, with chemical potentials, counted from the elements at 0 K, of −1.21 eV for Mo and −0.85 eV for Ni, in equilibrium with solid MoSi₂ from the Materials Project. The higher that is, the less dissolves.", "Relaxing moves the nearest atoms: 8 Si by 0.09 Å outwards on average. By the cell's stress and the host's bulk modulus, each atom of Mo would swell the crystal by 8.3 Å³, or 64% of a mean atom's volume. For the fixed cell's strain, 0.04 eV has been taken off its energy there. For so large a misfit, larger cells changed the heats by up to 0.2 eV in our tests. The Mo has next to no moment.", "Its binding energy with a vacancy of Si at 2.33 Å is −0.12 eV, so they repel. There the Mo, which is on Ni, moves 0.45 Å towards the empty site, which is 19% of the way. With other neighbours it is 0.05 eV for Ni at 3.81 Å. Each is counted from the solute and the vacancy in cells of their own, with every cell corrected for its strain. A lone vacancy takes 0.24 eV on Si and 1.52 eV on Ni, in the growth for which the heat of solution is given. A kind that takes over 0.3 eV more than the cheapest is rare, and its binding doesn't count."]}, "run_times": {"this_property": ["Choice of a supercell: 4 s on 16 vCPUs (AMD EPYC).", "r²SCAN single point, 3 runs (3 atoms, 5,488 k-points): 6 to 7 s each on 4 vCPUs, summing to 19 s.", "r²SCAN single point, 14 runs: from 15 s (48 atoms, 3×3×3 k-mesh, spin-polarised) to 3.4 min (47 atoms, 7×7×7 k-mesh) on 16 vCPUs, summing to 11 min.", "r²SCAN relaxation in a fixed cell, 12 runs (3×3×3 k-mesh): from 10 s (47 atoms, 5 steps) to 36 s (47 atoms, 6 steps) on 16 vCPUs (AMD EPYC), summing to 3.9 min.", "Together these used 4.0 vCPU-hours.", "Its runs, timed or not, include those on the perfect crystal, but not any shared ones behind its elements' energies and its competing phases."]}}